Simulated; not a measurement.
{"formula": "Mo2CoB2", "space_group": "Immm", "property": "core-level shift in X-ray photoemission", "of": {"line": "Co 2p", "reference": "CoTe₂, in space group 164"}, "method": {"name": "r²SCAN without spin–orbit coupling, with a core electron lifted to the Fermi level on one atom in a supercell of 40 atoms, and the valence electrons relaxed (ΔSCF). Our own script subtracts the reference crystal's result", "program": "VASP 6.6.1", "known_error": "In our tests on 43 lines of metals it missed the measured shifts by 0.3 eV on average, and Pd's and Pt's in intermetallics were about 0.6 too high."}, "notes": ["A positive shift is a higher binding energy than the reference's. The initial-state part is from the level's depth in the ground state, and the screening part is positive where the hole is screened less well than in the reference. Satellites, vibrations and surfaces are left out.", "The level's depth is from the crystal's own cell, and the screening part from two runs of the supercell with the same settings, with the hole and without. There the hole's atom is a species of its own, and the others may have softer PAW files.", "The reference was calculated at its structure as relaxed in r²SCAN+rVV10."], "structure": {"cell": {"a": 3.154, "b": 4.538, "c": 7.08}, "sites": [["Mo", "4i", 0, 0, 0.2993], ["Co", "2b", 0, 0.5, 0.5], ["B", "4g", 0, 0.2943, 0]], "relaxed_in": "r²SCAN", "starting_structure": "a calculated one from the Materials Project"}, "values": {"binding_energy_from_the_fermi_level_eV": 778.42, "binding_energy_shift_eV": 0.36, "initial_state_part_eV": 0.58, "screening_part_eV": -0.22, "counted_from": "the Fermi level", "reference_counted_from": "the Fermi level"}, "ground_state": {"method": "r²SCAN", "program": "our DFT code", "energy_above_hull_meV_per_atom": 0, "magnetic_order": "none"}, "run_times": {"this_property": ["VASP, r²SCAN ground state with its core levels, 2 runs: 55 s (5 atoms, 1,728 k-points) and 1.9 min (3 atoms, 3,600 k-points) on 16 vCPUs (AMD EPYC).", "VASP, r²SCAN ΔSCF core-level binding energy from a ground state and a core-hole run, 2 runs: 9.5 min (40 atoms, 4×4×4 k-mesh) and 18 min (54 atoms, 25 k-points) on 16 vCPUs.", "Together these used 8.1 vCPU-hours.", "Its runs, timed or not, include those on its reference."]}}